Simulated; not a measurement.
{"formula": "RbZn3(CO3)4", "space_group": "R32", "property": "electric field gradients and quadrupole couplings", "method": {"name": "r²SCAN", "program": "dft", "known_error": "In our tests on 74 crystals, none a known magnet or with a U, 83 quadrupole couplings lay typically 10% from the measured ones, but small ones can be far off, and in four salts with nearly degenerate d orbitals Fe's Mössbauer splittings were mostly 1.6 to 3 times too large."}, "notes": ["The gradients are for atoms at rest. Vzz is the tensor's principal value of largest size. A coupling is the size of eQVzz/h, for the isotope's tabulated quadrupole moment Q (Stone, IAEA, INDC(NDS)-0833, 2021). A site's number counts its element's sites in the structure's order.", "The gradients are those of the magnetic state, whose order, uneven filling of the orbitals or slight distortion can give a site a gradient or an asymmetry that the structure's symmetry forbids. Where it makes a site's atoms differ, the largest is given. An NQR line leaves out the hyperfine field of that order, which would split it.", "The remaining notes are on the crystal's structure and ground state.", "Without a U, r²SCAN can turn an insulating oxide or halide with moments into a metal.", "r²SCAN can give a metal moments that are too large, or that the real one lacks, and can choose the wrong order."], "caution": "Some of these results are doubtful; see the notes after them.", "structure": {"cell": {"a": 9.555, "c": 8.353}, "sites": [["Rb", "3a", 0, 0, 0], ["Zn", "9d", 0.5443, 0, 0], ["C", "3b", 0, 0, 0.5], ["C", "9e", 0.4575, 0, 0.5], ["O", "9e", 0.5947, 0, 0.5], ["O", "9e", 0.8656, 0, 0.5], ["O", "18f", -0.0007, 0.2071, 0.7849]], "relaxed_in": "r²SCAN", "starting_structure": "a calculated one from the Alexandria database"}, "values": {"sites": {"Rb": {"Vzz_1e21_V_per_m2": -7.4, "asymmetry": 0.0, "isotope": "87Rb", "quadrupole_coupling_size_MHz": 23.9, "highest_NQR_line_MHz": 11.9}, "Zn": {"Vzz_1e21_V_per_m2": 2.53, "asymmetry": 0.36, "Vzz_axis": "at 76° to its shortest bond (to O)", "isotope": "67Zn", "quadrupole_coupling_size_MHz": 7.46, "highest_NQR_line_MHz": 2.18}, "C1": {"Vzz_1e21_V_per_m2": 2.92, "asymmetry": 0.0}, "C2": {"Vzz_1e21_V_per_m2": 2.59, "asymmetry": 0.21}, "O1": {"Vzz_1e21_V_per_m2": 11.5, "asymmetry": 0.53, "isotope": "17O", "quadrupole_coupling_size_MHz": 7.14, "highest_NQR_line_MHz": 2.04}, "O2": {"Vzz_1e21_V_per_m2": 11.2, "asymmetry": 0.83, "isotope": "17O", "quadrupole_coupling_size_MHz": 6.95, "highest_NQR_line_MHz": 1.89}, "O3": {"Vzz_1e21_V_per_m2": 12.3, "asymmetry": 0.65, "isotope": "17O", "quadrupole_coupling_size_MHz": 7.59, "highest_NQR_line_MHz": 2.13}}}, "ground_state": {"method": "r²SCAN", "program": "dft", "energy_above_hull_meV_per_atom": 84, "magnetic_order": "ferromagnetic", "kind_of_order_is_decided_in_this_method": false}, "notes_on_the_results": {"notes": ["At Rb, C1, C2, O1, O2 and O3, a coarser mesh of k-points may change the gradient by up to a quarter, or by 0.04 × 10²¹ V/m² where it is small.", "Where the asymmetry is near 1, Vzz's sign and axis say little.", "The remaining notes are on the crystal's structure and ground state.", "The magnetic order is undecided, since the lowest states are too close to rank with confidence.", "The ground state's Fermi level lies about 0.2 eV below a gap of about 4.8 eV, with 1 hole between them for every 20 atoms. A functional without exact exchange, or a high symmetry, can spread out a carrier that the real crystal traps."]}, "run_times": {"this_property": ["r²SCAN single point with electric field gradients, 2 runs (20 atoms, spin-polarised): 71 s (448 k-points) and 2.1 min (1,024 k-points) on 16 vCPUs (Intel Xeon)."]}}